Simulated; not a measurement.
{"formula": "Li2GeAs2", "space_group": "P2_1/c", "property": "band gap", "method": {"name": "HSE06, without phonons or spin–orbit coupling, but for the values that name the coupling", "program": "dft", "known_error": "In our tests on 150 semiconductors to which it gave 1 to 4 eV, HSE06 missed the measured gap by 0.3 eV on average, and was up to about 1 eV too narrow in ionic ones."}, "notes": ["In our tests on 16 gaps under 4 eV, HSE06 with the coupling was 0.2 eV narrower than measured on average, and it can be 1 eV narrower in an ionic crystal."], "caution": "The crystal's structure or ground state is in some doubt; see the notes after the results.", "structure": {"cell": {"a": 9.465, "b": 6.74, "c": 6.523, "beta": 92.49}, "sites": [["Li", "4e", 0.0348, 0.218, 0.0024], ["Li", "4e", 0.2239, 0.6492, 0.8848], ["Ge", "4e", 0.3669, 0.084, 0.8347], ["As", "4e", 0.1349, 0.5171, 0.2257], ["As", "4e", 0.3995, 0.0757, 0.2121]], "relaxed_in": "r²SCAN", "starting_structure": "a calculated one from the Alexandria database"}, "values": {"band_gap_eV": 1.32, "gap_type": "direct", "valence_top_at": "Γ", "conduction_bottom_at": "Γ", "least_direct_gap_eV": 1.32, "band_gap_with_spin_orbit_eV": 1.25}, "ground_state": {"method": "r²SCAN", "program": "dft", "energy_above_hull_meV_per_atom": 41, "band_gap_eV": 0.98, "magnetic_order": "none"}, "notes_on_the_results": {"notes": ["The gap with spin–orbit coupling is HSE06's, less the 0.07 eV that the coupling takes from the gap in r²SCAN on this structure.", "The remaining notes are on the crystal's structure and ground state.", "The crystal's relaxation moved far from the starting structure."]}, "run_times": {"this_property": ["HSE06 single point with band energies (20 atoms, 36 k-points, bands at 6 k-points): 76 s on 16 vCPUs (Intel Xeon).", "r²SCAN+SOC single point with band energies (20 atoms, 24 k-points, with a search for the band edges over many further k-points): 22 s on 16 vCPUs (Intel Xeon).", "Together these used 26 vCPU-minutes.", "Of these, the runs added for a study of the band edges with spin–orbit coupling (methods run: r²SCAN+SOC) used 5.9 vCPU-minutes.", "A calculation may also rest on runs that weren't added for it."]}}